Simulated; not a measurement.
{"formula": "BaVS3", "space_group": "Cc", "property": "phonon spectrum", "method": {"name": "harmonic phonons by finite displacements in r²SCAN", "program": "The DFT code for the forces and phonopy 4.13 for the dynamical matrices, with our own scripts for the force constants, their interpolation and the sums", "known_error": "In our tests of r²SCAN on magnetic insulators, mostly with a U, the highest optical frequency at Γ, without any longitudinal shift, was typically 1% from the measured one and at worst 35% (17 crystals), and the entropy, which lacks the spins' part, up to 22% too low (4). Those tests had phonopy's usual interpolation, and not this one, which hasn't been tested against measurement. It's least sure for the softest sound waves, which it can make too stiff or too soft, and so for the displacements, above all in layers, chains or molecules."}, "notes": ["The force constants are from frozen waves at 6 distinct wavevectors, on a superlattice that is at least 11 Å across.", "The LO–TO splitting is from Born charges and ε∞ found by perturbation theory with PBEsol+U, on the crystal as relaxed in PBEsol+U, with a U of 2.4 eV on V, so the longitudinal modes and the highest frequency are less sure than the rest.", "The optical frequencies at Γ are without the shift of the longitudinal modes.", "The sums over the modes are given whether or not the crystal survives to each temperature, and leave out anharmonicity, thermal expansion and the spins' part.", "An instability between the calculated wavevectors could be missed, as could a weak one to a uniform strain.", "The Debye temperature is that of a Debye spectrum with the same mean frequency, and can lie far from the usual one, which rests on the sound waves.", "Wavevectors q are in the reciprocal axes of the conventional cell. After ≡ comes the shortest equivalent one.", "The remaining notes are on the crystal's structure and ground state.", "r²SCAN can choose the wrong magnetic order, or give one to a crystal that really has none."], "caution": "The crystal's structure or ground state is in some doubt; see the notes after the results.", "structure": {"cell": {"a": 6.882, "b": 11.819, "c": 5.922, "beta": 99.84}, "sites": [["Ba", "4a", 0, 0.1703, 0], ["V", "4a", 0.0161, 0.457, 0.6855], ["S", "4a", 0.017, 0.2975, 0.5146], ["S", "4a", 0.2461, 0.4381, 0.0302], ["S", "4a", 0.2834, 0.0593, 0.4337]], "relaxed_in": "r²SCAN", "starting_structure": "a calculated one from the Materials Project"}, "values": {"has_imaginary_modes": false, "highest_frequency_cm-1": 484, "optical_frequencies_at_gamma_cm-1": [50, 61, 65, 75, 82, 92, 99, 111, 125, 134, 153, 179, 188, 201, 206, 216, 247, 252, 278, 306, 316, 324, 351, 378, 379, 461, 474], "highest_longitudinal_frequency_at_gamma_cm-1": 484, "frequencies_at_zone_boundary_cm-1": {"q = (1/2, 1/2, 0)": [39, 46, 49, 53, 66, 72, 90, 93, 96, 109, 125, 134, 145, 154, 179, 180, 197, 207, 218, 246, 247, 285, 307, 317, 324, 348, 375, 394, 464, 477], "q = (1, 0, 0) ≡ (0, 1, 0)": [41, 49, 59, 59, 67, 67, 85, 98, 105, 111, 135, 141, 147, 149, 170, 182, 198, 207, 215, 244, 248, 278, 305, 316, 324, 352, 379, 383, 476, 481], "q = (0, 0, 1/2)": [44, 44, 57, 57, 76, 76, 89, 89, 96, 96, 116, 116, 136, 136, 178, 178, 201, 201, 231, 231, 269, 269, 322, 322, 344, 344, 371, 371, 467, 467], "q = (1, 0, 1/2) ≡ (0, 1, 1/2)": [50, 50, 55, 55, 79, 79, 103, 103, 114, 114, 135, 135, 145, 145, 174, 174, 188, 188, 234, 234, 271, 271, 318, 318, 343, 343, 368, 368, 470, 470], "q = (1/2, 1/2, 1/2)": [52, 54, 56, 64, 67, 85, 89, 94, 107, 115, 126, 135, 137, 146, 173, 178, 197, 199, 229, 232, 273, 274, 318, 318, 345, 345, 364, 366, 464, 470]}, "dispersion_cm-1": {"(ζ, 0, 0)": {"ζ = 0": [0, 0, 0, 50, 62, 65, 78, 82, 92, 109, 125, 127, 134, 153, 179, 188, 201, 206, 216, 247, 252, 278, 306, 316, 324, 351, 378, 398, 461, 474], "ζ = 1/2*": [40, 44, 54, 61, 66, 72, 89, 90, 101, 108, 121, 137, 140, 155, 180, 183, 201, 206, 216, 245, 246, 284, 307, 317, 324, 347, 375, 396, 466, 474], "ζ = 1": [41, 49, 59, 59, 67, 67, 85, 98, 105, 111, 135, 141, 147, 149, 170, 182, 198, 207, 215, 244, 248, 278, 305, 316, 324, 352, 379, 383, 476, 481]}, "(0, ζ, 0)": {"ζ = 0": [0, 0, 0, 52, 61, 67, 75, 84, 99, 111, 114, 125, 137, 153, 179, 188, 201, 206, 216, 247, 252, 278, 306, 316, 324, 351, 379, 388, 461, 484], "ζ = 1/2*": [30, 33, 51, 53, 62, 71, 79, 86, 104, 113, 122, 135, 139, 153, 180, 181, 200, 205, 217, 247, 248, 278, 305, 316, 324, 352, 379, 385, 468, 483], "ζ = 1": [41, 49, 59, 59, 67, 67, 85, 98, 105, 111, 135, 141, 147, 149, 170, 182, 198, 207, 215, 244, 248, 278, 305, 316, 324, 352, 379, 383, 476, 481]}, "(0, 0, ζ)": {"ζ = 0": [0, 0, 0, 50, 64, 65, 76, 82, 92, 100, 116, 126, 134, 153, 179, 188, 201, 206, 216, 247, 252, 278, 316, 324, 331, 352, 378, 380, 469, 474], "ζ = 1/4*": [26, 30, 52, 56, 64, 72, 82, 88, 93, 105, 116, 122, 132, 138, 164, 193, 202, 212, 219, 242, 254, 279, 319, 324, 328, 358, 369, 377, 468, 471], "ζ = 1/2": [44, 44, 57, 57, 76, 76, 89, 89, 96, 96, 116, 116, 136, 136, 178, 178, 201, 201, 231, 231, 269, 269, 322, 322, 344, 344, 371, 371, 467, 467]}}, "density_of_states": {"bin_width_cm-1": 25, "percent_of_modes": [0, 5, 12, 10, 8, 11, 3, 7, 6, 5, 3, 3, 8, 3, 5, 3, 0, 0, 5, 1]}, "mean_frequency_cm-1": 201, "mean_frequency_by_element_cm-1": {"Ba": 70, "V": 264, "S": 224}, "debye_temperature_of_the_mean_frequency_K": 386, "widest_gap_cm-1": 63, "branch_groups": [{"branches": 22, "range_cm-1": [0, 285], "kinetic_energy_percent": {"S": 59, "Ba": 27, "V": 14}}, {"branches": 6, "range_cm-1": [305, 398], "kinetic_energy_percent": {"S": 64, "V": 36}}, {"branches": 2, "range_cm-1": [461, 484], "kinetic_energy_percent": {"S": 59, "V": 41}}], "zero_point_energy_meV_per_atom": 37.5, "vibrational_free_energy_meV_per_atom": {"50 K": 37, "100 K": 32, "200 K": 14, "298 K": -15, "600 K": -145, "1000 K": -377}, "vibrational_entropy_J_per_K_mol_atoms": {"50 K": 4.4, "100 K": 11.8, "200 K": 23.9, "298 K": 32.5, "600 K": 49.0, "1000 K": 61.5}, "isochoric_heat_capacity_J_per_K_mol_atoms": {"50 K": 7.4, "100 K": 14.1, "200 K": 20.4, "298 K": 22.6, "600 K": 24.3, "1000 K": 24.7}, "isochoric_specific_heat_at_298_K_J_per_g_K": 0.397, "mean_on_site_force_constant_N_per_m": {"Ba": 46, "V": 262, "S": 118}, "rms_displacement_along_one_axis_at_298_K_Å": {"Ba": 0.125, "V": 0.093, "S": 0.115}, "rms_displacement_along_one_axis_at_0_K_Å": {"Ba": 0.045, "V": 0.043, "S": 0.057}, "rms_displacement_by_axis_at_298_K_Å": {"Ba": {"a": 0.127, "b": 0.127, "c": 0.127}, "V": {"a": 0.098, "b": 0.095, "c": 0.087}, "S": {"a": 0.117, "b": 0.119, "c": 0.11}}}, "measured": ["Measured on BaVS3 (P63/mmc): highest zone-centre phonon 366 cm⁻¹ (single crystal, Raman scattering at room temperature).", "Measured on BaVS3 (P63/mmc): highest zone-centre phonon 365 cm⁻¹ (single crystal, 280 K, Raman scattering)."], "ground_state": {"method": "r²SCAN", "program": "dft", "energy_above_hull_meV_per_atom": 6, "magnetic_order": "ferromagnetic", "kind_of_order_is_decided_in_this_method": false}, "notes_on_the_results": {"notes": ["For the interpolation, each force constant, apart from the dipoles' part, which is summed by Ewald's method, is shared among its pair's periodic images, with weights that fall as the seventh power of their distance, and the shares are then adjusted to meet Born and Huang's conditions of rotational invariance and zero stress. That leaves the modes at the superlattice's own wavevectors as they were calculated.", "The zone's boundary is listed only where a wave doubles the cell. The softest mode there has 48% of its kinetic energy on Ba, 34% on S and 18% on V. Ba moves furthest.", "The forces are those of its calculated ferromagnetic order at 0 K.", "The dispersion's lines are in the reciprocal axes of the conventional cell, and run from Γ up to the wave that doubles the primitive cell. A point with * is interpolated, which is least sure for the lowest branches, and can make a real mode imaginary, or an imaginary one real. At ζ = 0 the longitudinal modes have their shift for that direction.", "The remaining notes are on the crystal's structure and ground state.", "The crystal's relaxation began in space group C222_1 with 10 atoms in the primitive cell, and didn't keep that symmetry.", "Without a U, the gap in r²SCAN of a compound with moments on an open d shell can be several times too narrow."]}, "run_times": {"this_property": ["r²SCAN single point, 138 runs (spin-polarised): from 26 s (10 atoms, 256 k-points) to 86 s (20 atoms, 128 k-points) on 16 vCPUs (AMD EPYC), summing to 2.0 h.", "PBEsol+U single point, 4 runs (20 atoms, spin-polarised): from 15 s (12 k-points, light settings) to 42 s (24 k-points) on 4 vCPUs (AMD EPYC), summing to 1.8 min.", "PBEsol+U single point, 2 runs (spin-polarised): 20 s (10 atoms, 210 k-points) and 40 s (20 atoms, 96 k-points) on 16 vCPUs (AMD EPYC).", "PBEsol+U search for the lowest filling of the orbitals, 2 runs (20 atoms, spin-polarised, light settings): 27 s (12 k-points) and 53 s (8 k-points) on 4 vCPUs (AMD EPYC).", "PBEsol+U relaxation, 2 runs (20 atoms, spin-polarised): 41 s (60 k-points, 3 steps) and 43 s (24 k-points, 11 steps) on 16 vCPUs (AMD EPYC).", "PBEsol+U single point with band energies, 2 runs (10 atoms, 210 k-points, spin-polarised): 22 s (bands at 24 k-points) and 42 s (bands at 315 k-points) on 16 vCPUs (AMD EPYC).", "PBEsol+U DFPT permittivity and Born charges with their ground state (10 atoms, 210 k-points, further k-points of its own for the field's response, spin-polarised): 4.3 min on 16 vCPUs (AMD EPYC).", "phonopy, phonon spectrum and thermal properties from given force constants (10 atoms): 3 s on 4 vCPUs (Intel Xeon).", "phonopy, phonon spectrum and thermal properties from given force constants (10 atoms): 11 s on 1 vCPU (Intel Xeon).", "phonopy, phonon density of states from given force constants (10 atoms): 4 s on 1 vCPU (Intel Xeon).", "phonopy, phonon dispersion from given force constants (10 atoms): 1 s on 1 vCPU (Intel Xeon).", "Together these used 35 vCPU-hours."]}}